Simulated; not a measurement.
{"formula": "BaZr4Te8", "space_group": "R-3m", "property": "electric field gradients and quadrupole couplings", "method": {"name": "r²SCAN+rVV10", "program": "dft", "known_error": "In our tests on 74 crystals, 83 quadrupole couplings of various elements lay typically 10% from the measured ones, and within 25% four times in five, though small ones can be far off."}, "notes": ["The gradients are for atoms at rest. Vzz is the tensor's principal value of largest size. A coupling is the size of eQVzz/h, for the isotope's tabulated quadrupole moment Q (Stone, IAEA, INDC(NDS)-0833, 2021). A site's number counts its element's sites in the structure's order.", "Spin–orbit coupling is left out, which can move the gradients at and beside Te. In our tests it moved some heavy elements' by next to nothing, and Bi's in Bi₂Se₃ by over half."], "structure": {"cell": {"a": 8.047, "c": 24.939}, "sites": [["Ba", "3a", 0, 0, 0], ["Zr", "3b", 0, 0, 0.5], ["Zr", "9d", 0.5, 0, 0.5], ["Te", "6c", 0, 0, 0.2375], ["Te", "18h", 0.1631, 0.8369, 0.5708]], "relaxed_in": "r²SCAN+rVV10", "starting_structure": "a calculated one from the Alexandria database"}, "values": {"sites": {"Ba": {"Vzz_1e21_V_per_m2": -5.03, "asymmetry": 0.0, "Vzz_axis": "along c", "isotope": "137Ba", "quadrupole_coupling_size_MHz": 28.7, "highest_NQR_line_MHz": 14.4}, "Zr1": {"Vzz_1e21_V_per_m2": -4.51, "asymmetry": 0.0, "isotope": "91Zr", "quadrupole_coupling_size_MHz": 19.2, "highest_NQR_line_MHz": 5.76}, "Zr2": {"Vzz_1e21_V_per_m2": -4.01, "asymmetry": 0.01, "isotope": "91Zr", "quadrupole_coupling_size_MHz": 17.1, "highest_NQR_line_MHz": 5.12}, "Te1": {"Vzz_1e21_V_per_m2": -3.13, "asymmetry": 0.0}, "Te2": {"Vzz_1e21_V_per_m2": -3.44, "asymmetry": 0.37}}}, "ground_state": {"method": "r²SCAN+rVV10", "program": "dft", "energy_above_hull_meV_per_atom": 39, "magnetic_order": "none"}, "notes_on_the_results": {"notes": ["At Zr1, Zr2, Te1 and Te2, a coarser mesh of k-points may change the gradient by up to a quarter, or by 0.04 × 10²¹ V/m² where it is small."]}, "run_times": {"this_property": ["r²SCAN+rVV10 single point with electric field gradients, 2 runs (13 atoms): 13 s (200 k-points) and 21 s (448 k-points) on 16 vCPUs (AMD EPYC)."]}}